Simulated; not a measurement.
{"formula": "Ba2MnSnSe5", "space_group": "Cmc2_1", "property": "orbital make-up of the electronic states", "method": {"name": "r²SCAN+rVV10, with Löwdin's projections of the states", "program": "our DFT code", "known_error": "In our tests on 61 crystals, our DFT code and VASP agreed within 0.05 eV on a centre and 1 point on a share nine times in ten, but another choice of orbitals often changes a share by 10 to 60% of itself, and typically moves a centre by 0.1 eV, or by 0.3 for an early metal's d and 0.7 for a metal's p."}, "notes": ["Our DFT code projects the states on free atoms' orbitals, made orthogonal by Löwdin's method, and our own script averages over energy, so counts and shares are approximate.", "A shell's centre is the mean energy of the middle 80% of its filled states, over all its element's atoms, and its marks are the means around their 10% and 90% points. Its count includes its share of the bonds, so a formally empty shell has one too.", "Energies are from the Fermi level, and states are counted down to −12 eV, or −17 for Ba 5p, Sn 5s, Sn 5p and Se 4p. A shell may have gaps between its marks, so its centre is a mean and needn't be a level. Weight in a distant band can pull a mark far out, and the centre too.", "Densities of states are of both spins, and are converged to about 5%, except beside narrow peaks and in dips. Those at the Fermi level are averaged over about 0.1 eV, so beside a steep edge they take in its tail.", "The rest of the states lies in shells that aren't named, such as most elements' outer s, or in no orbital, as between the atoms. Most metals' empty p shells aren't projected on, so their neighbours' counts and shares take in part of that weight.", "The empty d shell of Ba is projected on for the shares, and not for the counts.", "The d shell of Ba is wide enough to take in part of the neighbours' states, so its weight at the Fermi level can be too high.", "These states are calculated without spin–orbit coupling, which would split Ba 5p, Se 4p and Sn 5p.", "The remaining notes are on the crystal's structure and ground state.", "r²SCAN+rVV10 can give a metal moments that are too large, or that the real one lacks, and can choose the wrong order."], "caution": "The crystal's structure or ground state is in some doubt; see the notes after the results.", "structure": {"cell": {"a": 4.123, "b": 18.955, "c": 13.2}, "sites": [["Ba", "4a", 0, 0.1266, 0], ["Ba", "4a", 0, 0.1475, 0.412], ["Mn", "4a", 0, 0.1993, 0.7057], ["Sn", "4a", 0, 0.5011, 0.246], ["Se", "4a", 0, 0.0579, 0.6589], ["Se", "4a", 0, 0.2894, 0.0746], ["Se", "4a", 0, 0.3075, 0.3353], ["Se", "4a", 0, 0.3686, 0.7018], ["Se", "4a", 0, 0.4935, 0.9354]], "relaxed_in": "r²SCAN+rVV10", "starting_structure": "a calculated one from the Alexandria database"}, "values": {"filled_shells": {"Ba 5p": {"electrons_per_atom": 6.0, "centre_eV": -13.2, "lower_mark_eV": -13.9, "upper_mark_eV": -12.2}, "Mn 3d": {"electrons_per_atom": 5.3, "centre_eV": -3.29, "lower_mark_eV": -4.2, "upper_mark_eV": -1.5}, "Sn 5s": {"electrons_per_atom": 1.3, "centre_eV": -8.99, "lower_mark_eV": -14.6, "upper_mark_eV": -6.2}, "Sn 5p": {"electrons_per_atom": 2.1, "centre_eV": null, "lower_mark_eV": null, "upper_mark_eV": -2.9}, "Se 4p": {"electrons_per_atom": 5.0, "centre_eV": -2.76, "lower_mark_eV": -5.1, "upper_mark_eV": -1.3}}, "states_at_the_fermi_level_per_eV_per_atom": 0.14, "mean_states_per_eV_per_atom_in_ranges_from_the_fermi_level": {"−1.5 to 0 eV": 0.37, "−0.3 to 0 eV": 0.26, "0 to 0.3 eV": 0.083, "0 to 1.5 eV": 0.15}, "shares_at_the_fermi_level_percent": {"Se 4p": 62, "Mn 3d": 17, "Sn 5s": 7, "Ba 5d": 7, "Sn 5p": 3, "the rest": 5}, "states_at_the_fermi_level_per_eV_per_atom_of_its_element": {"Ba 5d": 0.042, "Mn 3d": 0.21, "Sn 5s": 0.084, "Sn 5p": 0.044, "Se 4p": 0.16}}, "ground_state": {"method": "r²SCAN+rVV10", "program": "our DFT code", "energy_above_hull_meV_per_atom": 67, "magnetic_order": "antiferromagnetic", "kind_of_order_is_decided_in_this_method": false}, "notes_on_the_results": {"notes": ["Part of Sn 5p lies far down, among the s bands, which pull its lower mark down to −14.0 eV, and can pull its centre too, which comes out at −6.17 eV, so neither is given as a value.", "Within 1.5 eV of the Fermi level the density of states, per eV and atom and averaged over about 0.1 eV, is highest (1.08) at −1.40 eV. Unaveraged, it is under 0.002, as in a gap or a very light band, from about −0.72 to −0.47 eV.", "The remaining notes are on the crystal's structure and ground state.", "The magnetic order is undecided, since the lowest states are too close to rank with confidence.", "The ground state's bands, in r²SCAN+rVV10, touch or overlap only slightly, and that functional can close a real gap."]}, "run_times": {"this_property": ["Our DFT code, r²SCAN+rVV10 single point with density of states, 2 runs (36 atoms, 9×9×9 k-mesh, 16×16×16 k-mesh for the density of states, spin-polarised): 3.2 to 3.7 h each on 32 vCPUs (Intel Xeon).", "Of these, the runs added for the analysis of the shells (methods run: r²SCAN+rVV10) used 118 vCPU-hours.", "Of these, the runs added for the analysis of the Fermi level (methods run: r²SCAN+rVV10) used 103 vCPU-hours.", "A calculation may also rest on runs that weren't added for it."]}}